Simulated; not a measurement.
{"what": "The passage of one H₂O molecule from the gas through monolayer h-BN with a six-atom hole (one ring) whose 6 rim atoms each carry one H.", "series": ["Gases through monolayer h-BN with a six-atom hole (one ring) whose 6 rim atoms each carry one H (the gas changes)", "H₂O through openings in monolayer h-BN (the opening changes)", "H₂O through sheets with a six-atom hole (one ring) whose 6 rim atoms each carry one H (the sheet changes)"], "method": "Plane-wave PAW DFT in VASP 6.6.1, with Gaussian smearing of 0.01 eV, and a correction of the energy for the cell's dipole. Structures, and every value that names no other method, are from r²SCAN+rVV10 on Γ alone, at its own lattice constant. Structures, paths and vibrations are on quicker settings (450 eV, coarser grids and softer datasets), and the values under energies are single points at 500 eV. At each minimum and top the next lower total moment was tried too. So was the next higher, if the free guest and the empty sheet have that much, if moments were opposed, or if the gap for turning a spin was under 1.2 eV. Where a low-lying state had two or more unpaired electrons on separate atoms, one start with those opposed was tried as well. The values of HSE06+D3(BJ), rev-vdW-DF2, RPBE+D3(0) are single points at those structures, from r²SCAN+rVV10's lowest spin state and any of another total within 0.4 eV, and not their own minima or saddles. D3 is added by the library dftd3, with no three-body term. The periodic cell is neutral, with one guest, and the sheet free-standing, with no substrate or field. Spin is collinear, with no spin–orbit coupling. Energies are static, with no zero-point or thermal terms, except where they say so.", "search": "The learned potential PET-MAD-S 1.6 proposed the structures. It relaxed the gas from 36 random places and turns within the sheet, each at a fixed height and within 3.1 Å of the defect's middle, and from ten above it. From 4 of the lowest of those in which the gas and the sheet stayed whole, it pulled the gas out to both sides, which gave 4 whole ways through. r²SCAN+rVV10 followed the lowest 2 unlike ones from end to end, by our own optimiser: each image was relaxed across the path, with a spring to its proposed place, and the saddles of any highest humps were then converged with no spring. A saddle's order was tested only in the gas's own vibrations. Minima were relaxed in r²SCAN+rVV10 with every atom free and the cell fixed. No way was tried on which the gas comes out in pieces or changes atoms with the sheet, and reactions weren't searched for, so a lower route or minimum may exist.", "lab_check": "This kind missed four of its five marks against measurements, in r²SCAN+rVV10, one of them only for want of two rates. The barriers out of bilayer silica's cage for Ar, Kr and Xe are 1% under, 11% over and 22% over those that we infer from release temperatures on Ru (Zhong et al., Adv. Funct. Mater. 29, 1806583), so their rise from Ar to Xe is 57% too steep. Ten wells on graphene are 19% deeper in all than values scaled from graphite's, and neon's twice as deep. Three wells' heights are within 4%. Of twelve measured limits on rates through perfect sheets, ten are met, and for two we have no rate. We found no measured barrier for a known vacancy, boundary or hole, so those are unchecked.", "known_errors": "The search can miss a lower path or minimum. Eight random cases were searched again, harder and from another seed: seven gave the same within 2 meV, and one a top 16% higher. In cells 1.8 times as large, three cases on graphene and h-BN had tops and wells within 7%. The other functionals are at the main one's lattice constant, so part of their spread is strain. In graphene and h-BN, RPBE gains about 0.8 eV for each Å by which the sheet's bonds lengthen in all, which can be most of a low barrier, and rev-vdW-DF2 a third of that. On the chalcogenides that turns the relaxations' noise into up to 0.01 eV, or all of helium's well. ", "definitions": "Energies count from the free, relaxed gas and the empty sheet, unless they say otherwise. The path runs from above the sheet to below it. A height is that of the gas's centre of mass over the sheet's middle plane, as that lies about the opening. A well is a minimum in which the gas is whole, and none of its atoms lies within 1.2 times their covalent radii's sum of one of the sheet's. A minimum that fails that test counts as bonded, but for a noble gas's. The energy that is simply called the well's is that of the lowest before the path's first hump, or where the faces are alike, of any deeper one after its last, whose mirror image would come first. One within the opening is any between the first and last humps, and can lie outside the sheet. The contacts are the shortest, and the tightest for the atoms' covalent radii, and needn't be whole shells. An element's widening is the mean move, away from the gas and within the sheet's plane, of its atom that is nearest to the gas and any up to 0.3 Å further. A tilt is the angle of the line from its O to the mean of its H from the upward normal.", "empty_sheet": {"cell": "B33N33H6", "lattice_constant_A": 2.498, "faces_are_alike": true, "widest_straight_channel_radius_to_the_nuclei_A": 1.72, "buckling_A": 0.01, "cell_moment_muB": 0, "gap_between_the_cells_levels_at_Γ_eV": {"r²SCAN+rVV10": 4.93, "HSE06+D3(BJ)": 5.62}, "about": "It was relaxed from the lowest form that an earlier search, in our DFT code, had found from starts near the plain cut. One whose atoms have hopped to other sites could be lower.", "largest_move_as_the_opening_relaxed_A": 0.17}, "free_gas": {"bonds_A": ["O–H 0.964", "O–H 0.964"], "moment_muB": 0}, "energies": {"top_over_the_free_gas_eV": {"r²SCAN+rVV10": 0.72, "HSE06+D3(BJ)": 0.88, "rev-vdW-DF2": 0.71, "RPBE+D3(0)": 0.58}, "well_over_the_free_gas_eV": {"r²SCAN+rVV10": -0.232, "HSE06+D3(BJ)": -0.148, "rev-vdW-DF2": -0.208, "RPBE+D3(0)": -0.236}, "top_over_the_well_eV": {"r²SCAN+rVV10": 0.95, "HSE06+D3(BJ)": 1.03, "rev-vdW-DF2": 0.92, "RPBE+D3(0)": 0.82}}, "agreement": {"top_over_the_free_gas": "The 4 functionals span 0.30 eV (42% of r²SCAN+rVV10's value), and agree on the sign.", "well_over_the_free_gas": "The 4 functionals span 0.088 eV (38% of r²SCAN+rVV10's value), and agree on the sign.", "note": "At the top the sheet's bonds are 0.38 Å longer in all than when it is empty. By a fit across our cases, that alone lowers RPBE+D3(0)'s value by about 0.3 eV, as the sheet isn't at its own lattice constant, so the spread here isn't that of the fully relaxed methods."}, "the_gas's_vibrations_per_cm": {"about": "Harmonic, with the sheet held still, and negative where imaginary. Those under about 100 are within the noise.", "free": [1612, 3812, 3924], "at_the_top": [248, 276, 302, 346, 366, 1609, 3760, 3870], "along_the_path": -79}, "what_zero_point_energy_would_add_to_the_top_eV": 0.089, "rates": {"about": "Passages a second through one opening, from the gas at 1 bar, by harmonic transition-state theory with no tunnelling: the prefactor times exp(−top/kT). The prefactor has the ideal gas's free energy, and its vibrations and zero-point energy, free and at the top, with the sheet held still and soft or imaginary modes taken as at least 50 cm⁻¹. It counts one saddle, however many alike there are, and assumes that the opening is empty, so it's rough, by a factor of ten or more. A method whose rate would exceed that at which the gas arrives at the channel is left out.", "at_25_C": {"the_gas's_entropy_J_per_mol_K": 189, "log10_of_arrivals_per_s": 8.5, "log10_of_the_prefactor_per_s": 3.7, "log10_of_the_rate_per_s": {"r²SCAN+rVV10": -8.4, "HSE06+D3(BJ)": -11.1, "rev-vdW-DF2": -8.3, "RPBE+D3(0)": -6.1}, "spread_in_decades": 5.1}, "at_400_C": {"the_gas's_entropy_J_per_mol_K": 217, "log10_of_arrivals_per_s": 8.3, "log10_of_the_prefactor_per_s": 4.6, "log10_of_the_rate_per_s": {"r²SCAN+rVV10": -0.8, "HSE06+D3(BJ)": -2.0, "rev-vdW-DF2": -0.8, "RPBE+D3(0)": 0.2}, "spread_in_decades": 2.2}}, "well_before_the_top": {"height_A": 1.92, "from_the_axis_A": 0.69, "tilt_degrees": 51, "own_bonds_A": ["O–H 0.964", "O–H 0.969"], "closest_contacts_A": ["H to N 2.35", "H to H 2.11", "O to H 2.63"], "bader_charge_e": -0.01, "largest_move_of_a_sheet_atom_A": 0.54, "cell_moment_muB": 0, "gap_between_the_cells_levels_at_Γ_eV": {"r²SCAN+rVV10": 4.95, "HSE06+D3(BJ)": 5.58}}, "top_of_the_path": {"height_A": 0.19, "from_the_axis_A": 0.32, "tilt_degrees": 63, "own_bonds_A": ["O–H 0.966", "O–H 0.967"], "closest_contacts_A": ["O to H 1.82", "O to H 1.82"], "bader_charge_e": 0.02, "widening_A": {"H": 0.09}, "largest_move_of_a_sheet_atom_A": 1.51, "cell_moment_muB": 0, "gap_between_the_cells_levels_at_Γ_eV": {"r²SCAN+rVV10": 4.73, "HSE06+D3(BJ)": 5.46}, "energy_of_deforming_the_sheet_alone_eV": 0.56}, "path": {"about": "In r²SCAN+rVV10 on the quicker settings, with the smearing's entropy. Here energies count from the first image, in which the gas is already near the sheet, at about -0.06 eV from the free gas. The images include the saddles that were climbed. The others are only roughly relaxed, on springs, and can lie a few per cent over those. Of two humps that mirror each other only one was climbed.", "images_height_A": [3.55, 3.03, 2.48, 1.91, 2.01, 2.02, 2.03, 1.88, 1.45, 0.95, 0.62, 0.19, -0.27, -0.74, -1.17, -1.38, -1.62, -1.97, -2.49, -3.02, -3.56], "images_eV": [0.0, -0.04, -0.11, -0.16, -0.14, -0.11, -0.1, -0.14, -0.04, 0.28, 0.62, 0.74, 0.61, 0.36, 0.15, 0.0, -0.16, -0.18, -0.14, -0.06, 0.0], "images_tilt_degrees": [34, 44, 34, 36, 48, 68, 75, 59, 76, 74, 73, 63, 46, 39, 53, 92, 128, 132, 134, 137, 138], "saddles": [{"height_A": 0.19, "eV": 0.74}], "other_paths_tops_eV": [0.8]}, "structures": {"about": "Cartesian positions in Å, from r²SCAN+rVV10, of the guest and then of 24 of the sheet's atoms about its way.", "cell": [[14.99, 0.0, 0.0], [-7.495, 12.982, 0.0], [0.0, 0.0, 14.0]], "empty": ["B -1.25 3.61 0.00", "N 0.00 2.95 0.00", "B 2.50 -2.89 0.00", "N 2.55 -1.47 0.00", "B 2.53 1.46 0.01", "N 3.75 0.73 0.00", "B 1.25 3.61 0.00", "N 2.51 2.88 0.00", "B 3.75 -0.72 0.00", "N -3.75 0.73 0.00", "B -2.50 -2.89 0.00", "N -1.24 -3.61 0.00", "B -3.75 -0.72 0.00", "N -2.55 -1.47 -0.01", "B -2.53 1.46 0.00", "N -2.51 2.88 0.00", "B 0.00 -2.92 0.00", "N 1.24 -3.61 0.00", "H 0.00 -1.72 0.00", "H -1.68 -0.97 -0.01", "H -1.49 0.86 0.00", "H 0.00 1.94 0.00", "H 1.49 0.86 0.01", "H 1.68 -0.97 0.01"], "well_before_the_top": ["O 0.59 -0.26 1.85", "H 0.63 -0.07 2.80", "H 1.40 -0.75 1.64", "B -1.25 3.61 0.15", "N 0.01 2.94 0.14", "B 2.50 -2.89 -0.20", "N 2.55 -1.47 -0.27", "B 2.53 1.47 -0.29", "N 3.75 0.73 -0.22", "B 1.25 3.61 0.01", "N 2.50 2.89 -0.10", "B 3.76 -0.72 -0.22", "N -3.75 0.73 0.20", "B -2.50 -2.89 0.06", "N -1.25 -3.61 -0.05", "B -3.75 -0.73 0.18", "N -2.54 -1.48 0.20", "B -2.52 1.46 0.21", "N -2.50 2.88 0.19", "B -0.01 -2.92 -0.22", "N 1.24 -3.61 -0.19", "H -0.03 -1.74 -0.42", "H -1.67 -0.98 0.27", "H -1.49 0.86 0.24", "H 0.02 1.93 0.21", "H 1.51 0.90 -0.53", "H 1.69 -0.97 -0.43"], "top_of_the_path": ["O -0.33 0.19 0.23", "H -0.20 0.06 1.18", "H 0.43 -0.24 -0.19", "B -1.25 3.61 -0.37", "N 0.00 2.94 -0.24", "B 2.51 -2.91 0.51", "N 2.59 -1.50 0.73", "B 2.58 1.52 0.60", "N 3.78 0.74 0.47", "B 1.24 3.60 -0.03", "N 2.50 2.89 0.20", "B 3.78 -0.72 0.51", "N -3.77 0.73 -0.54", "B -2.50 -2.88 -0.03", "N -1.25 -3.61 0.20", "B -3.75 -0.72 -0.38", "N -2.55 -1.47 -0.25", "B -2.59 1.50 -0.87", "N -2.51 2.90 -0.53", "B -0.02 -3.00 0.60", "N 1.25 -3.64 0.47", "H -0.07 -1.92 1.09", "H -1.69 -0.94 -0.22", "H -1.71 0.99 -1.49", "H -0.03 1.93 -0.20", "H 1.62 1.01 1.08", "H 1.77 -1.02 1.04"]}, "run_times": ["r²SCAN+rVV10 relaxations of the perfect sheet's unit in VASP, at eight lattice constants (2 atoms): 412 s on 8 vCPUs (AMD EPYC).", "r²SCAN+rVV10 relaxation in VASP, with any trials of other spin states, 8 runs (72 to 75 atoms): 176 to 2,923 s each on 16 vCPUs (AMD EPYC, Intel Xeon).", "r²SCAN+rVV10 relaxation in VASP, with any trials of other spin states (3 atoms): 185 s on 8 vCPUs (AMD EPYC).", "a search for resting places and paths, by the learned potential PET-MAD-S 1.6 (75 atoms): 1,057 s on 8 vCPUs (Intel Xeon).", "r²SCAN+rVV10 relaxation of one image across its path, in VASP, 39 runs (75 atoms): 186 to 970 s each on 16 vCPUs (AMD EPYC, Intel Xeon).", "r²SCAN+rVV10 search for a saddle in VASP, with the guest's vibrations and any trials of other spin states there, 2 runs (75 atoms): 1,563 to 2,675 s each on 16 vCPUs (AMD EPYC).", "single points in VASP, with any trials of other spin states, by r²SCAN+rVV10, rev-vdW-DF2, RPBE+D3(0), 3 runs (72 to 75 atoms): 350 to 484 s each on 16 vCPUs (AMD EPYC).", "single points in VASP, with any trials of other spin states, by r²SCAN+rVV10, HSE06+D3(BJ), 3 runs (72 to 75 atoms): 269 to 307 s each on 32 vCPUs (AMD EPYC, Intel Xeon).", "single points in VASP, with any trials of other spin states, by r²SCAN+rVV10 (72 atoms): 263 s on 16 vCPUs (AMD EPYC).", "the guest's vibrations by finite differences, in r²SCAN+rVV10, in VASP (3 atoms): 719 s on 8 vCPUs (AMD EPYC).", "single points in VASP, with any trials of other spin states, by r²SCAN+rVV10, rev-vdW-DF2, RPBE+D3(0) (3 atoms): 181 s on 8 vCPUs (AMD EPYC).", "single points in VASP, with any trials of other spin states, by r²SCAN+rVV10, HSE06+D3(BJ) (3 atoms): 128 s on 8 vCPUs (AMD EPYC).", "single points in VASP, with any trials of other spin states, by r²SCAN+rVV10 (3 atoms): 125 s on 8 vCPUs (AMD EPYC)."]}